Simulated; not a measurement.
{"formula": "LaScSe3", "space_group": "Pnma", "property": "refractive index and optical absorption", "method": {"name": "r²SCAN+rVV10 by independent particles, moved to HSE06's gap, without excitons, local fields, phonons or spin–orbit coupling", "program": "dft", "known_error": "In our tests on 54 crystals with direct gaps over 1.2 eV, it missed the refractive index measured below the gap by 3% on average, while Abbe numbers were about a quarter too high, and absorption near the edge was often only half the measured."}, "caution": "Some of these results are doubtful; see the notes after them.", "values": {"refractive_index_at_long_wavelengths": 2.98, "electronic_permittivity": 8.9, "refractive_index_at_589_nm": 3.57, "refractive_index_at_589_nm_by_polarisation": {"along a": 3.43, "along b": 3.73, "along c": 3.54}, "birefringence_at_long_wavelengths": 0.048, "birefringence_at_589_nm": 0.301, "abbe_number": null, "onset_of_direct_absorption_at_1_per_μm_eV": 1.9, "onset_above_band_gap_eV": 1.34, "onset_of_direct_absorption_at_10_per_μm_eV": 2.47, "direct_absorption_at_589_nm_per_μm": 2.7, "efficiency_of_an_ideal_solar_cell_0.5_μm_thick_by_direct_absorption_percent": 5.7}, "structure": {"cell": {"a": 8.43, "b": 4.096, "c": 14.088}, "sites": [["La", "4c", 0.0862, 0.25, 0.1735], ["Sc", "4c", 0.3401, 0.25, 0.9469], ["Se", "4c", 0.19, 0.25, 0.784], ["Se", "4c", 0.3433, 0.25, 0.514], ["Se", "4c", 0.4784, 0.25, 0.1152]], "relaxed_in": "r²SCAN+rVV10", "starting_structure": "a calculated one from the Alexandria database"}, "ground_state": {"method": "r²SCAN+rVV10", "program": "dft", "energy_above_hull_meV_per_atom": 21, "magnetic_order": "none"}, "notes_on_the_results": {"notes": ["Every transition is moved up by 0.34 eV, which makes the least direct gap 0.57 eV, as in HSE06. That is also its band gap.", "The transition across r²SCAN+rVV10's least direct gap, at Γ, is forbidden or nearly so: its Kane energy 2|p|²/m is under 0.01 eV. The first transition at that point whose mean Kane energy is 1 eV or more lies 1.60 eV higher.", "Direct absorption that is under 1 per μm, but can still matter in a thick piece, begins at the least direct gap of 0.57 eV.", "Some polarisation reaches 1 per μm at 1.84 eV, and at 1.95 eV all of them do, a spread of 0.10 eV. By axis, it is first reached at 1.84 eV along a, 1.95 eV along b and 1.91 eV along c.", "Up to 8 eV, the mean ε₂, smoothed by 0.1 eV, has a peak of 11 at 5.1 eV.", "Light of 589 nm lies above the direct gap, so the index there is the real part of a complex one, which we haven't tested and which can change fast with the wavelength. The mean index rises by 0.3044 from 656 to 486 nm, for an Abbe number of 8.5, which doesn't count, since the crystal absorbs at or near those wavelengths.", "Sunlight (AM1.5G) offers 64.0 mA/cm² above the band gap of 0.57 eV, of which a film 500 nm thick on a mirror, with no reflection at its front, absorbs 22.6. With only the radiative loss of a perfect absorber with that gap, a film's efficiency would be 5.7%. That is as uncertain as the absorption near the edge.", "The shift exceeds the gap that it corrects, so the strength of the absorption near the edge is uncertain. r²SCAN+rVV10 misplaces the f levels of La, so the transitions from or to them are unreliable.", "Spin–orbit coupling, which is left out, narrows the least direct gap by 0.06 eV, and may move the onsets by as much.", "The onsets share the error of HSE06's gap. In our tests on 27 semiconductors to which it gave under 1 eV, HSE06 missed the measured gap by 0.2 eV on average.", "The remaining notes are on the crystal's structure and ground state.", "The crystal lies 21 meV per atom above another structure of this formula, one from our own calculations in space group Pnma too but with its atoms arranged differently.", "In r²SCAN+rVV10, a gap as narrow as this crystal's is often half the real one, or less."]}, "run_times": {"this_property": ["HSE06 single point with band energies, 2 runs (20 atoms, 32 k-points): 49 s (bands at 1 k-point) and 64 s (bands at 4 k-points) on 32 vCPUs (AMD EPYC).", "r²SCAN+rVV10 single point with independent-particle optics, 2 runs (20 atoms, 72 k-points): 29 s (1 k-point for the optics, 94 empty bands) and 11 min (157 empty bands, k·p interpolation between the k-points) on 16 vCPUs (AMD EPYC).", "Together these used 4.1 vCPU-hours."]}}